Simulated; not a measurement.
{"material": "amorphous La₃₉Hf₃₃Zr₂₈ oxynitride with 43% N", "nominal_atomic_percent": {"Hf": 13.28, "La": 15.69, "N": 25.7, "O": 34.07, "Zr": 11.26}, "how_its_cells_were_made": "The learned potential PET-MAD-S 1.6 cooled 6 melts of about 99 atoms (starting temperature 4400 to 4500 K) at 96 to 98 K/ps, with its pressure corrected to DFT's, to 45% of their starting temperature, and then to 300 K in a few ps. VASP, in r²SCAN+rVV10 without spin, then relaxed each glass's atoms and volume at 0 K. Springs kept the hot anions from pairing. So fast a quench leaves more disorder than a real glass has, and the composition may really crystallise or unmix.", "cell": "Number 2 of 6. One cell's values scatter about the glass's.", "atoms_in_the_cell": {"Hf": 13, "La": 15, "N": 25, "O": 33, "Zr": 11}, "structure": {"method": "A learned potential's quench, last relaxed in r²SCAN+rVV10 by our DFT code.", "cubic_cell_side_angstrom": 11.345, "positions_angstrom": {"Hf": [[7.33, 8.43, 1.14], [6.64, 5.73, 6.66], [8.47, 3.07, 6.47], [8.58, 0.71, 9.61], [3.68, 2.95, 0.23], [2.77, 0.98, 7.2], [1.06, 4.06, 2.46], [3.7, 2.44, 3.39], [1.97, 3.56, 8.94], [3.42, 4.29, 5.95], [11.13, 1.47, 7.48], [9.64, 6.69, 11.13], [6.37, 6.11, 10.26]], "La": [[9.62, 4.16, 9.17], [3.49, 6.89, 8.18], [5.69, 0.45, 5.68], [8.5, 8.6, 8.05], [8.98, 3.18, 3.46], [5.46, 2.84, 8.57], [5.66, 5.79, 2.96], [1.77, 6.83, 3.97], [4.62, 11.07, 10.09], [0.64, 0.97, 4.07], [0.62, 9.83, 9.99], [6.16, 11.34, 2.02], [9.14, 6.54, 3.94], [7.24, 3.22, 0.53], [10.87, 9.24, 2.13]], "N": [[1.9, 5.8, 1.8], [7.63, 1.72, 5.33], [5.91, 6.8, 8.4], [10.41, 2.49, 5.66], [2.29, 2.22, 1.91], [7.01, 7.77, 3.16], [7.3, 4.16, 7.88], [0.16, 2.65, 9.24], [4.92, 5.58, 5.49], [2.26, 3.82, 4.2], [1.3, 11.26, 8.12], [9.35, 1.99, 10.98], [3.34, 2.16, 9.68], [8.43, 10.2, 1.09], [7.75, 10.13, 6.44], [0.35, 0.26, 0.4], [2.8, 9.9, 11.23], [1.64, 2.72, 6.95], [2.34, 11.26, 5.57], [11.04, 4.85, 3.82], [5.58, 9.52, 0.51], [7.79, 1.66, 2.06], [9.13, 1.81, 8.04], [1.67, 10.43, 2.83], [10.07, 11.33, 3.39]], "O": [[5.64, 6.8, 0.69], [9.24, 7.41, 1.58], [10.86, 2.7, 1.96], [5.29, 4.16, 10.68], [4.67, 0.51, 7.79], [4.85, 3.44, 2.13], [1.87, 3.89, 11.13], [3.69, 4.46, 7.97], [2.19, 8.61, 5.41], [10.48, 5.06, 7.0], [3.62, 8.22, 2.79], [1.37, 5.6, 9.05], [4.28, 2.48, 5.62], [7.24, 10.61, 3.97], [10.81, 5.06, 11.26], [4.96, 9.49, 5.25], [1.74, 5.77, 6.3], [7.75, 7.31, 6.03], [4.35, 1.05, 0.65], [7.65, 4.76, 2.37], [0.11, 7.74, 11.3], [11.06, 7.87, 3.84], [10.02, 6.8, 9.06], [6.65, 1.2, 9.99], [10.8, 11.14, 6.12], [8.12, 5.16, 10.72], [7.81, 7.67, 10.57], [8.01, 4.71, 5.25], [9.6, 10.35, 9.32], [4.31, 0.47, 3.56], [3.2, 7.01, 10.58], [10.66, 8.34, 6.82], [1.53, 8.34, 8.15]], "Zr": [[1.42, 6.07, 11.21], [6.79, 8.86, 4.93], [8.86, 0.03, 5.19], [0.16, 6.73, 7.66], [9.38, 0.57, 1.47], [0.95, 9.77, 6.61], [0.08, 2.25, 11.28], [3.19, 9.91, 4.19], [3.95, 8.32, 0.76], [2.28, 0.09, 1.21], [0.34, 4.11, 5.63]]}}, "density": {"method": "The volume that VASP's r²SCAN+rVV10 gave after the learned potential's quench.", "known_error": "It was 4% from the measured density (root mean square) in 45 oxide glasses and dense films.", "g_per_cm3": 7.15}, "thermal_conductivity": {"method": "Calculated by the harmonic theory of Allen and Feldman, in r²SCAN+rVV10 without spin, by our plane-wave PAW DFT code. That relaxed the cell's atoms again at its volume, to 0.003 eV/Å, and found its force constants by perturbation theory, at 500 eV and Γ. They were interpolated to 4×4×4 wavevectors, with the long-ranged forces of the Born charges. A mode's diffusivity sums its couplings to the others by the heat flux, and we gave that sum's delta function a Gaussian's standard deviation of 1 meV, which is four spacings of the lower half of the modes. The modes have Bose–Einstein statistics, and the structure is frozen at every temperature. Anharmonicity, the long free paths of sound waves, any electrons' heat and a film's interfaces are left out.", "known_error": "It usually reads low, and it failed its check on films. For about 55 bulk oxide glasses at room temperature, it gave a median 0.8 of the measured value, and 0.65 to 1.1 for eight in ten. About a quarter of those were measured as diffusivities, which we multiplied by our own heat capacities. For 19 oxide and nitride films the median was 0.8 too, but that range was 0.5 to 1.6, and it predicted the changes between one laboratory's films no better than assuming none. In–Zn and In–Ga–Zn oxides read 0.45 to 0.75, and no oxide of Hf or Zr could be checked. Other temperatures are nearly unchecked, and the cold values can be much lower still, as Si₃N₄'s was at 100 K.", "at_300_k_w_per_m_k": 0.719, "along_x_y_and_z_at_300_k_w_per_m_k": [0.719, 0.675, 0.761], "by_temperature_w_per_m_k": {"100 K": 0.379, "150 K": 0.511, "200 K": 0.606, "250 K": 0.672, "300 K": 0.719, "400 K": 0.775, "500 K": 0.806, "600 K": 0.824}}, "dielectric_response": {"method": "Perturbation theory in r²SCAN+rVV10 by our DFT code, on a shifted 2×2×2 mesh, with the ions' part from the harmonic modes at Γ. One soft mode can dominate that part in a cell.", "known_error": "These weren't themselves checked against measurements. In 356 oxide cells both constants were a median 2% above those of a method in VASP, whose static constant erred by about 25% against measured oxides. That one was 1.6 to 1.8 times too high for five of nine films with much La or Zr, and only 0.4 to 0.6 of the four highest measured constants, those of Nb₂O₅, SrTa₂O₆, LaLuO₃ and a bismuth borate.", "electronic_dielectric_constant": 5.61, "static_dielectric_constant": 23.4, "mean_born_charges_e": {"Hf": 4.52, "La": 4.21, "N": -3.32, "O": -2.74, "Zr": 4.69}}, "run_times": ["r²SCAN+rVV10 relaxation, perturbation theory with a field and Allen–Feldman sums in our DFT code (97 atoms): 711 s on 16 vCPUs (AMD EPYC)."]}